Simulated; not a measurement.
{"formula": "Rb3PbNi2F9", "space_group": "P-3m1", "property": "band gap", "method": {"name": "HSE06, without phonons or spin–orbit coupling, but for the values that name the coupling", "program": "dft", "known_error": "In our tests on 44 magnetic insulators of 3d metals, HSE06 missed the measured gap, mostly an edge of absorption, by 0.7 eV on average, and was usually too wide."}, "notes": ["Excitations within a partly filled d shell can absorb light far below this gap.", "That is with the moments along c, and is only an estimate, since a magnet's band edges may be other states in the two methods.", "The remaining notes are on the crystal's structure and ground state.", "r²SCAN+U can choose the wrong magnetic order, or give one to a crystal that really has none."], "values": {"band_gap_eV": 5.61, "gap_type": "indirect", "valence_top_at": "K", "conduction_bottom_at": "H", "least_direct_gap_eV": 5.71, "least_direct_gap_at": "H", "band_gap_with_spin_orbit_eV": 5.36, "sizes_of_the_largest_moments_within_atomic_spheres_μB": {"Ni": 1.75}}, "structure": {"cell": {"a": 6.015, "c": 7.61}, "sites": [["Rb", "1a", 0, 0, 0], ["Rb", "2d", "1/3", "2/3", 0.3102], ["Pb", "1b", 0, 0, 0.5], ["Ni", "2d", "1/3", "2/3", 0.8521], ["F", "3e", 0.5, 0, 0], ["F", "6i", 0.1795, 0.8205, 0.6966]], "relaxed_in": "r²SCAN+U (U = 2.4 eV on Ni)", "starting_structure": "a calculated one from the Alexandria database"}, "ground_state": {"method": "r²SCAN+U", "program": "dft", "energy_above_hull_meV_per_atom": 24, "band_gap_eV": 4.51, "band_gap_with_spin_orbit_eV": 4.26, "magnetic_order": "antiferromagnetic"}, "notes_on_the_results": {"notes": ["The gap with spin–orbit coupling is HSE06's, less the 0.25 eV that the coupling takes from the gap in r²SCAN+U on this structure."]}, "run_times": {"this_property": ["HSE06 single point with band energies (15 atoms, 18 k-points, bands at 3 k-points, spin-polarised): 48 s on 16 vCPUs (Intel Xeon)."]}}